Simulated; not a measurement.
{"formula": "BaCuO2", "space_group": "P4/mmm", "property": "electric field gradients and quadrupole couplings", "method": {"name": "r²SCAN", "program": "dft", "known_error": "In our tests on 74 crystals, none a known magnet or with a U, 83 quadrupole couplings lay typically 10% from the measured ones, but small ones can be far off, and in four salts with nearly degenerate d orbitals Fe's Mössbauer splittings were mostly 1.6 to 3 times too large."}, "notes": ["The gradients are for atoms at rest. Vzz is the tensor's principal value of largest size. A coupling is the size of eQVzz/h, for the isotope's tabulated quadrupole moment Q (Stone, IAEA, INDC(NDS)-0833, 2021).", "The gradients are those of the magnetic state, whose order, uneven filling of the orbitals or slight distortion can give a site a gradient or an asymmetry that the structure's symmetry forbids. Where it makes a site's atoms differ, the largest is given. An NQR line leaves out the hyperfine field of that order, which would split it.", "The remaining notes are on the crystal's structure and ground state.", "Without a U, r²SCAN can turn an insulating oxide or halide with moments into a metal.", "r²SCAN can give a metal moments that are too large, or that the real one lacks, and can choose the wrong order."], "caution": "Some of these results are doubtful; see the notes after them.", "values": {"sites": {"Ba": {"Vzz_1e21_V_per_m2": -21.7, "asymmetry": 0.0, "isotope": "137Ba", "quadrupole_coupling_size_MHz": 124, "highest_NQR_line_MHz": 62.1}, "Cu": {"Vzz_1e21_V_per_m2": -0.43, "asymmetry": 0.0, "Vzz_axis": "along c", "isotope": "63Cu", "quadrupole_coupling_size_MHz": 2.27, "highest_NQR_line_MHz": 1.13}, "O": {"Vzz_1e21_V_per_m2": 14.0, "asymmetry": 0.51, "isotope": "17O", "quadrupole_coupling_size_MHz": 8.67, "highest_NQR_line_MHz": 2.48}}}, "structure": {"cell": {"a": 3.967, "c": 3.83}, "sites": [["Ba", "1a", 0, 0, 0], ["Cu", "1d", 0.5, 0.5, 0.5], ["O", "2e", 0, 0.5, 0.5]], "relaxed_in": "r²SCAN", "starting_structure": "a calculated one from the Alexandria database"}, "ground_state": {"method": "r²SCAN", "program": "dft", "energy_above_hull_meV_per_atom": 66, "magnetic_order": "antiferromagnetic"}, "notes_on_the_results": {"notes": ["By Löwdin's projections, Cu's d orbitals hold 9.36 electrons, and dxy + dx²−y² − (dxz + dyz)/2 − dz² is −0.42, with z along the axis of Vzz. These counts move charge from anions to cations, so they compare only between sites with like neighbours, and to about 0.03 electron. A positive imbalance makes Vzz more positive, but uneven p orbitals, which aren't counted, often outweigh it.", "At Ba and O, a coarser mesh of k-points may change the gradient by up to a quarter, or by 0.04 × 10²¹ V/m² where it is small.", "The remaining notes are on the crystal's structure and ground state.", "The crystal lies 66 meV per atom above another structure of this formula, one from the Materials Project in space group Cmcm."]}, "run_times": {"this_property": ["r²SCAN single point with electric field gradients, 2 runs (8 atoms, spin-polarised): 15 s (1,536 k-points) and 33 s (15×15×15 k-mesh) on 16 vCPUs (AMD EPYC).", "r²SCAN single point (8 atoms, 12×12×12 k-mesh, spin-polarised): 19 s on 16 vCPUs (AMD EPYC).", "Together these used 18 vCPU-minutes."]}}